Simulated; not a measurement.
{"formula": "LaCuSnS3", "space_group": "P2_1/m", "property": "orbital make-up of the electronic states", "method": {"name": "r²SCAN, with Löwdin's projections of the states", "program": "our DFT code", "known_error": "In our tests on 61 crystals, our DFT code and VASP agreed within 0.05 eV on a centre and 1 point on a share nine times in ten, but another choice of orbitals often changes a share by 10 to 60% of itself, and typically moves a centre by 0.1 eV, or by 0.3 for an early metal's d and 0.7 for a metal's p."}, "notes": ["Our DFT code projects the states on free atoms' orbitals, made orthogonal by Löwdin's method, and our own script averages over energy, so counts and shares are approximate.", "A shell's centre is the mean energy of the middle 80% of its filled states, over all its element's atoms, and its marks are the means around their 10% and 90% points. Its count includes its share of the bonds, so a formally empty shell has one too.", "Energies are from the valence-band top, and states are counted down to −12 eV, or −17 for La 5d, Sn 5s, Sn 5p and S 3p. A shell may have gaps between its marks, so its centre is a mean and needn't be a level. Weight in a distant band can pull a mark far out, and the centre too.", "The shares of the highest filled and the lowest empty state are means over any states that are degenerate with them. Those within 0.3 eV can differ, since a flatter band nearby can outweigh that state.", "The rest of the states lies in shells that aren't named, such as most elements' outer s, or in no orbital, as between the atoms. Most metals' empty p shells aren't projected on, so their neighbours' counts and shares take in part of that weight.", "The d shell of La is wide enough to take in part of the neighbours' states, so its weight in the filled states can be too high.", "The f shell of La is empty in the free atom, so its count is mixed in from other states, and its weight in the filled states depends much on the projection.", "r²SCAN puts the empty f levels of La too low, so their share of the lowest empty states can be too high.", "These states are calculated without spin–orbit coupling, which would split Sn 5p.", "The remaining notes are on the crystal's structure and ground state.", "r²SCAN puts Cu's and Ag's filled d levels too high, so such a compound's gap is typically 0.6 to 1.1 eV too narrow, and can close."], "structure": {"cell": {"a": 8.588, "b": 3.905, "c": 8.591, "beta": 94}, "sites": [["La", "2e", 0.2141, 0.25, 0.1444], ["Cu", "2e", 0.5792, 0.25, 0.0881], ["Sn", "2e", 0.1758, 0.25, 0.6376], ["S", "2e", 0.533, 0.25, 0.8117], ["S", "2e", 0.8541, 0.25, 0.1165], ["S", "2e", 0.8744, 0.25, 0.6199]], "relaxed_in": "r²SCAN", "starting_structure": "a calculated one from the Alexandria database"}, "values": {"filled_shells": {"La 5d": {"electrons_per_atom": 1.8, "centre_eV": null, "lower_mark_eV": null, "upper_mark_eV": -1.0}, "La 4f": {"electrons_per_atom": 0.2, "centre_eV": -2.02, "lower_mark_eV": -4.3, "upper_mark_eV": -0.5}, "Cu 3d": {"electrons_per_atom": 9.7, "centre_eV": -2.04, "lower_mark_eV": -3.8, "upper_mark_eV": -0.7}, "Sn 5s": {"electrons_per_atom": 1.9, "centre_eV": -5.59, "lower_mark_eV": -9.0, "upper_mark_eV": -1.0}, "Sn 5p": {"electrons_per_atom": 1.6, "centre_eV": null, "lower_mark_eV": null, "upper_mark_eV": -1.6}, "S 3p": {"electrons_per_atom": 4.7, "centre_eV": -3.24, "lower_mark_eV": -5.4, "upper_mark_eV": -1.0}}, "shares_within_0.3_eV_of_the_valence_band_top_percent": {"S 3p": 45, "Cu 3d": 43, "La 5d": 5, "La 4f": 2, "Sn 5p": 2, "Sn 5s": 1, "the rest": 2}, "shares_within_0.3_eV_of_the_conduction_band_bottom_percent": {"La 5d": 60, "S 3p": 12, "Sn 5p": 8, "La 4f": 7, "Cu 3d": 2, "the rest": 11}, "shares_of_the_highest_filled_state_percent": {"S 3p": 46, "Cu 3d": 39, "La 5d": 5, "Sn 5p": 4, "La 4f": 2, "Sn 5s": 1, "the rest": 3}, "shares_of_the_lowest_empty_state_percent": {"La 5d": 61, "S 3p": 11, "Sn 5p": 10, "La 4f": 5, "Cu 3d": 2, "the rest": 12}}, "ground_state": {"method": "r²SCAN", "program": "our DFT code", "energy_above_hull_meV_per_atom": 76, "magnetic_order": "none"}, "notes_on_the_results": {"notes": ["Part of La 5d lies far down, among the s bands, which pull its lower mark down to −12.2 eV, and can pull its centre too, which comes out at −4.10 eV, so neither is given as a value.", "Part of Sn 5p lies far down, among the s bands, which pull its lower mark down to −12.8 eV, and can pull its centre too, which comes out at −4.63 eV, so neither is given as a value."]}, "run_times": {"this_property": ["Our DFT code, r²SCAN single point with density of states (12 atoms, 63 k-points, 686-point k-mesh for the density of states): 25 s on 16 vCPUs (AMD EPYC)."]}}